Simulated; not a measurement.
{"material": "amorphous SiO₂/largely crystalline HfO₂ with an oxide layer of 75% Mg and 25% B", "family": "dipole layers between amorphous silica and largely crystalline hafnia", "design": {"dopant": "Mg", "codopant": "B", "share": 25}, "added_cations_1e14_per_cm2": {"B": 1.81, "Mg": 5.44}, "method": "Learned potentials made this structure. NEP89 quenched the two films, and PET-MAD relaxed them, and then, with every mass set to 25 u, melted the middle of the stack at 5000 K, held it at 3200 K for 4.5 ps, cooled it to 1400 K in 9 ps and then to 100 K, and relaxed it. r²SCAN at 500 eV (PAW, Γ point, dipole correction) then relaxed it for up to 12 steps, towards 0.12 eV/Å. Atoms tagged 0 stayed where the potentials put them, and those tagged 2 moved as one body. The undoped stacks' and crystalline oxides' values were calculated beforehand in the DFT code, with the same PAW files. A threshold shift is the vacuum step of a blank, which is the same stack with a layer of HfO₂, less this stack's.", "check_against_measurements": "This method missed its check: for six elements, differences between mean shifts were 0.32 V off, where 0.25 was allowed and predicting no change gives 0.44. That supports a large change's direction, and not its size. The other quantities are unchecked.", "limits": "There is no silicon channel, gate metal or fixed charge, and the layer was put at the interface by hand. The potentials have no explicit long-range electrostatics. PET-MAD's energies favour large dipoles more than r²SCAN's do, so it probably exaggerates differences between layers. The slab's free faces can set its gap. The melt's height is fixed by an assumed volume for each oxide, which the added thickness mostly repeats.", "note": "This is one small glass. Its step scatters from glass to glass by 0.6 to 1.2 V, depending on the layer, so only the mean of many is a prediction. A state's shares are as the DFT code divides it among the atoms, and another division would give other shares.", "zero_of_the_shifts": "The blank only adds HfO₂ to HfO₂, which should shift nothing, yet its vacuum step lies 0.26 ± 0.05 V from that of the stack with no layer, for an unknown cause. So the zero of these shifts is unsure by about that much, and those from the blank were mostly more negative than the measured ones. This layer's mean shift is negative from the blank and positive from the stack with no layer, so the calculation doesn't show which way it moves a threshold.", "threshold_shift_of_all_cells_V": {"mean": -0.248, "standard_error": 0.075, "cells": 127, "mean_from_the_stack_with_no_layer": 0.017}, "r2SCAN": {"vacuum_step_hafnia_less_silica_eV": -0.832, "slab_gap_eV": 3.756, "highest_filled_state_shares": {"O": 0.93, "Si": 0.0, "Hf": 0.02, "Mg": 0.02, "B": 0.03}, "lowest_empty_state_shares": {"O": 0.39, "Si": 0.0, "Hf": 0.61, "Mg": 0.0, "B": 0.0}, "threshold_shift_V": -0.582, "largest_force_left_eV_per_angstrom": 0.052, "dopants": {"B": {"effective_coordination_number": 2.73, "oxygen_bond_angstrom": 1.364, "share_of_its_oxygens_on_Si": 0.33, "share_of_its_oxygens_on_Hf": 0.33}, "Mg": {"effective_coordination_number": 3.63, "oxygen_bond_angstrom": 1.997, "share_of_its_oxygens_on_Si": 0.71, "share_of_its_oxygens_on_Hf": 0.24}}, "Si_O_Si_bridges": 41, "oxygens_on_one_Si": 14, "O_O_bonds": 0}, "structure_from_the_learned_potentials": {"cell_angstrom": [10.5, 10.5, 28.0], "elements": "O O O O O Si Si O Si Si Si O Si Si O O O Si O Si Si O O Si Si Si O O O O O Si O O O O O O O O Si O O O Si O O O O O O O O Si O O O Si Si O Si Si Si O Si O Si O O O O O Hf O O O Hf O Hf O O O O O O O Hf O O O Hf Hf O O O O Hf O O O O O O Hf Hf O Hf O Hf O O Hf O O Hf Hf O O Hf O Hf O Hf O Hf O Hf O O Hf O Hf O O Hf O O O O O O O Hf Hf O Mg O B Mg Mg B Mg O O O O O O Mg Mg O", "tags": "10101100000011110010110100110001001100111010000101011100101101001011011021122222121211221221222121211111111222211122211221121112221212122121121111111111111111111", "positions_angstrom": [[9.942, 7.453, 10.648], [6.463, 9.793, 5.194], [8.204, 6.013, 12.147], [7.145, 3.904, 5.575], [5.639, 5.022, 12.357], [9.374, 0.814, 8.977], [5.062, 9.721, 6.032], [4.737, 3.018, 6.118], [2.286, 0.317, 6.112], [1.471, 7.931, 7.381], [6.609, 5.971, 8.467], [3.157, 4.156, 7.848], [1.252, 5.966, 13.625], [9.584, 5.994, 11.324], [1.258, 8.174, 8.953], [2.157, 7.263, 13.228], [5.326, 6.929, 8.093], [5.747, 4.28, 6.31], [3.896, 7.426, 17.178], [3.699, 2.698, 7.308], [0.331, 8.709, 10.158], [4.862, 2.35, 11.162], [3.79, 0.089, 5.476], [2.265, 3.574, 14.965], [8.681, 3.822, 6.143], [6.807, 9.943, 8.461], [9.992, 10.034, 9.749], [4.051, 8.836, 11.241], [4.597, 8.189, 5.922], [6.177, 4.528, 7.861], [0.676, 4.201, 8.487], [3.767, 2.034, 10.034], [8.748, 3.639, 7.763], [8.982, 10.395, 5.255], [0.289, 5.657, 12.339], [6.733, 5.876, 10.043], [1.889, 9.407, 6.823], [8.011, 6.479, 7.747], [9.686, 2.23, 9.705], [7.689, 0.693, 9.106], [2.189, 4.414, 9.156], [4.516, 2.015, 8.527], [3.621, 2.753, 14.563], [9.978, 0.842, 7.471], [9.97, 1.032, 5.855], [5.452, 10.163, 7.571], [8.366, 7.775, 5.432], [2.529, 3.077, 10.059], [2.732, 6.909, 7.128], [1.504, 9.078, 11.261], [0.962, 0.732, 5.248], [2.901, 10.397, 13.116], [3.079, 0.589, 10.409], [2.855, 10.002, 11.578], [9.45, 2.54, 5.496], [2.49, 1.681, 6.985], [6.129, 7.549, 11.932], [7.912, 9.303, 5.773], [5.713, 8.881, 11.207], [6.311, 9.069, 9.719], [9.066, 6.73, 6.487], [6.64, 6.012, 11.681], [4.341, 6.862, 6.783], [4.889, 5.607, 5.878], [7.179, 1.612, 14.5], [9.337, 5.275, 5.805], [9.746, 3.751, 9.051], [6.356, 10.175, 12.033], [0.046, 7.358, 6.817], [2.42, 5.728, 10.006], [9.382, 4.814, 10.209], [7.828, 9.237, 7.407], [9.613, 9.344, 21.266], [1.648, 5.702, 18.617], [3.799, 0.835, 17.086], [0.226, 0.594, 20.986], [6.945, 7.594, 22.357], [5.794, 2.344, 22.796], [4.354, 2.342, 21.277], [2.985, 9.336, 22.739], [9.078, 9.267, 18.913], [0.541, 5.844, 22.802], [4.653, 4.118, 17.247], [5.794, 5.847, 22.796], [6.392, 8.001, 17.8], [3.945, 9.428, 15.451], [6.946, 4.095, 22.362], [2.984, 5.839, 22.75], [1.509, 9.516, 18.793], [0.227, 4.092, 20.99], [9.611, 2.344, 21.269], [2.551, 7.615, 18.69], [2.948, 0.592, 20.791], [5.474, 4.092, 20.98], [2.985, 2.335, 22.755], [0.432, 6.115, 14.998], [9.612, 5.844, 21.265], [4.216, 2.323, 19.153], [0.542, 2.342, 22.806], [7.53, 0.031, 14.117], [8.869, 6.814, 16.849], [5.878, 1.563, 15.49], [9.334, 2.28, 19.187], [5.335, 2.18, 17.395], [0.36, 5.776, 16.961], [6.962, 5.585, 18.723], [0.166, 9.568, 17.186], [5.475, 7.59, 20.971], [4.357, 5.84, 21.276], [2.951, 7.58, 20.79], [8.233, 2.348, 22.734], [8.092, 7.383, 18.661], [8.51, 2.265, 15.111], [4.14, 5.865, 19.192], [1.694, 7.59, 22.375], [1.692, 4.089, 22.382], [8.202, 4.094, 20.777], [9.498, 5.861, 19.14], [5.428, 6.034, 17.455], [8.201, 0.598, 20.777], [6.942, 0.595, 22.36], [2.076, 4.331, 16.455], [2.49, 0.851, 18.661], [8.233, 9.345, 22.727], [2.927, 4.136, 18.564], [1.682, 2.633, 18.811], [8.064, 0.712, 18.63], [2.949, 4.082, 20.798], [0.543, 9.342, 22.803], [4.358, 9.34, 21.268], [8.64, 9.385, 12.406], [1.694, 0.59, 22.378], [9.078, 0.454, 16.944], [0.23, 7.595, 20.981], [8.42, 4.099, 18.699], [5.794, 9.344, 22.789], [8.234, 5.848, 22.729], [4.0, 9.306, 19.052], [8.204, 7.592, 20.774], [0.974, 7.663, 17.314], [7.146, 2.648, 18.082], [5.472, 0.594, 20.975], [10.132, 2.194, 16.269], [4.868, 9.342, 17.23], [0.952, 2.616, 14.886], [3.906, 0.804, 14.86], [8.044, 7.7, 14.804], [7.852, 6.841, 15.763], [6.584, 1.594, 11.377], [2.721, 7.081, 11.306], [7.565, 9.966, 12.851], [2.298, 8.9, 14.436], [2.261, 4.7, 13.778], [1.059, 0.851, 17.08], [6.241, 0.263, 17.972], [0.447, 9.313, 15.202], [6.764, 6.013, 15.961], [9.726, 4.005, 17.112], [4.91, 3.404, 13.0], [9.325, 8.934, 14.199], [6.656, 2.322, 13.142]]}, "structure_after_r2SCAN": {"cell_angstrom": [10.5, 10.5, 28.0], "elements": "O O O O O Si Si O Si Si Si O Si Si O O O Si O Si Si O O Si Si Si O O O O O Si O O O O O O O O Si O O O Si O O O O O O O O Si O O O Si Si O Si Si Si O Si O Si O O O O O Hf O O O Hf O Hf O O O O O O O Hf O O O Hf Hf O O O O Hf O O O O O O Hf Hf O Hf O Hf O O Hf O O Hf Hf O O Hf O Hf O Hf O Hf O Hf O O Hf O Hf O O Hf O O O O O O O Hf Hf O Mg O B Mg Mg B Mg O O O O O O Mg Mg O", "tags": "10101100000011110010110100110001001100111010000101011100101101001011011021122222121211221221222121211111111222211122211221121112221212122121121111111111111111111", "positions_angstrom": [[9.955, 7.397, 10.526], [6.463, 9.793, 5.194], [8.246, 6.049, 12.106], [7.145, 3.904, 5.575], [5.73, 4.939, 12.325], [9.395, 0.801, 8.977], [5.062, 9.721, 6.032], [4.737, 3.018, 6.118], [2.286, 0.317, 6.112], [1.471, 7.931, 7.381], [6.609, 5.971, 8.467], [3.157, 4.156, 7.848], [1.424, 5.781, 13.348], [9.597, 5.966, 11.24], [1.302, 8.195, 8.947], [2.355, 7.074, 13.004], [5.326, 6.929, 8.093], [5.747, 4.28, 6.31], [4.22, 7.186, 16.737], [3.699, 2.698, 7.308], [0.332, 8.683, 10.138], [4.944, 2.196, 11.106], [3.79, 0.089, 5.476], [2.482, 3.378, 14.604], [8.681, 3.822, 6.143], [6.807, 9.943, 8.461], [9.99, 10.005, 9.706], [4.065, 8.844, 11.075], [4.597, 8.189, 5.922], [6.177, 4.528, 7.861], [0.676, 4.201, 8.487], [3.776, 2.012, 10.025], [8.748, 3.639, 7.763], [8.982, 10.395, 5.255], [0.363, 5.565, 12.131], [6.74, 5.881, 10.033], [1.889, 9.407, 6.823], [8.011, 6.479, 7.747], [9.694, 2.216, 9.7], [7.679, 0.704, 9.127], [2.198, 4.398, 9.147], [4.516, 2.015, 8.527], [3.86, 2.589, 14.263], [9.978, 0.842, 7.471], [9.97, 1.032, 5.855], [5.452, 10.163, 7.571], [8.366, 7.775, 5.432], [2.573, 3.093, 10.079], [2.732, 6.909, 7.128], [1.478, 9.089, 11.245], [0.962, 0.732, 5.248], [2.996, 10.339, 12.988], [3.017, 0.586, 10.304], [2.852, 9.983, 11.46], [9.45, 2.54, 5.496], [2.49, 1.681, 6.985], [6.035, 7.486, 11.898], [7.912, 9.303, 5.773], [5.726, 8.842, 11.162], [6.357, 9.014, 9.684], [9.066, 6.73, 6.487], [6.68, 5.989, 11.673], [4.341, 6.862, 6.783], [4.889, 5.607, 5.878], [7.544, 1.581, 14.153], [9.337, 5.275, 5.805], [9.749, 3.733, 9.038], [6.391, 10.124, 11.968], [0.046, 7.358, 6.817], [2.464, 5.741, 9.915], [9.303, 4.79, 10.149], [7.828, 9.237, 7.407], [9.953, 9.096, 20.838], [1.976, 5.481, 18.275], [4.124, 0.596, 16.657], [0.566, 0.346, 20.558], [7.284, 7.346, 21.929], [6.133, 2.096, 22.368], [4.694, 2.094, 20.848], [3.325, 9.088, 22.31], [9.397, 9.026, 18.502], [0.881, 5.596, 22.374], [4.951, 3.89, 16.825], [6.134, 5.599, 22.368], [6.699, 7.753, 17.396], [4.307, 9.195, 15.017], [7.285, 3.847, 21.934], [3.324, 5.591, 22.322], [1.837, 9.259, 18.43], [0.566, 3.844, 20.561], [9.95, 2.096, 20.841], [2.904, 7.377, 18.277], [3.288, 0.344, 20.363], [5.813, 3.844, 20.552], [3.325, 2.086, 22.327], [0.629, 5.892, 14.72], [9.952, 5.596, 20.837], [4.527, 2.082, 18.732], [0.881, 2.093, 22.378], [7.88, -0.017, 13.838], [9.172, 6.644, 16.459], [6.175, 1.552, 15.047], [9.671, 2.025, 18.732], [5.645, 1.961, 16.984], [0.634, 5.564, 16.667], [7.273, 5.345, 18.291], [0.462, 9.303, 16.84], [5.815, 7.342, 20.543], [4.696, 5.592, 20.848], [3.291, 7.332, 20.362], [8.572, 2.1, 22.306], [8.379, 7.144, 18.26], [8.849, 2.178, 14.844], [4.481, 5.636, 18.764], [2.033, 7.341, 21.947], [2.031, 3.841, 21.954], [8.541, 3.846, 20.349], [9.82, 5.63, 18.704], [5.734, 5.791, 17.018], [8.541, 0.35, 20.349], [7.282, 0.347, 21.931], [2.328, 4.133, 16.091], [2.826, 0.589, 18.25], [8.572, 9.097, 22.299], [3.234, 3.903, 18.152], [2.0, 2.383, 18.355], [8.37, 0.474, 18.213], [3.289, 3.834, 20.37], [0.882, 9.094, 22.375], [4.698, 9.092, 20.84], [8.661, 9.197, 12.082], [2.034, 0.342, 21.949], [9.397, 0.222, 16.545], [0.569, 7.347, 20.553], [8.709, 3.856, 18.288], [6.133, 9.096, 22.361], [8.573, 5.6, 22.301], [4.346, 9.076, 18.617], [8.543, 7.344, 20.346], [1.359, 7.439, 16.888], [7.434, 2.398, 17.732], [5.811, 0.346, 20.546], [10.479, 1.97, 16.001], [5.218, 9.094, 16.789], [1.223, 2.357, 14.55], [4.095, 0.617, 14.542], [8.198, 7.703, 14.562], [8.122, 6.71, 15.405], [6.732, 1.494, 11.062], [2.96, 7.041, 11.156], [7.687, 9.872, 12.612], [2.531, 8.677, 14.206], [2.398, 4.485, 13.407], [1.399, 0.557, 16.696], [6.574, 0.03, 17.475], [0.663, 9.1, 14.852], [7.096, 5.795, 15.544], [10.029, 3.799, 16.751], [5.223, 3.223, 12.885], [9.46, 8.937, 13.923], [7.091, 2.272, 12.761]]}, "run_times": ["melt and quench of 2 cells with the learned potential PET-MAD, 64 runs (161 atoms): 2,740 to 5,607 s each on 4 vCPUs (AMD EPYC, Intel Xeon).", "r²SCAN relaxation, 128 runs (161 atoms): 110 to 922 s each on 16 vCPUs (AMD EPYC, Intel Xeon).", "HSE06 single point, 4 runs (161 atoms): 529 to 701 s each on 16 vCPUs (AMD EPYC, Intel Xeon)."]}